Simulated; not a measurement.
{"formula": "TbAl3", "space_group": "R-3m", "property": "plasma frequency and Fermi velocity", "method": {"name": "r²SCAN", "program": "Our DFT code and BoltzTraP2 26.3.1", "known_error": "In our tests on 28 metals, its plasma frequencies missed the measured ones by 13% in the median and were mostly too high, most of all in the magnets Fe and FeSn, at 1.7 and 2.6 times the measured."}, "notes": ["BoltzTraP2 interpolated the bands from 638 irreducible k-points. The sums over the Fermi surface are at 300 K, without spin–orbit coupling. The plasma frequency is Drude's, unscreened. All electrons are taken to have one mean free path λ, which isn't calculated. Correlations that make electrons heavier are left out.", "The remaining notes are on the crystal's structure and ground state.", "Tb is calculated as trivalent, with its 4f electrons held in the core, so their moment and levels are left out. Its PAW file is pslibrary's, regenerated with an added f projector that was set by agreement with VASP."], "caution": "The crystal's structure or ground state is in some doubt; see the notes after the results.", "structure": {"cell": {"a": 6.197, "c": 21.013}, "sites": [["Tb", "3a", 0, 0, 0], ["Tb", "6c", 0, 0, 0.2174], ["Al", "9e", 0.5, 0, 0], ["Al", "18h", 0.1452, 0.8548, 0.5565]], "relaxed_in": "r²SCAN", "starting_structure": "a calculated one from the Materials Project"}, "values": {"plasma_frequency_eV": 4.2, "rms_fermi_velocity_1e5_m_per_s": 6.58, "resistivity_times_mean_free_path_1e-16_ohm_m2": 19.2, "lowest_plasma_frequency_eV": 4.16, "highest_plasma_frequency_eV": 4.3, "resistivity_times_mean_free_path_along_best_axis_1e-16_ohm_m2": 18.9, "resistivity_times_mean_free_path_along_worst_axis_1e-16_ohm_m2": 19.4}, "ground_state": {"method": "r²SCAN", "program": "our DFT code", "energy_above_hull_meV_per_atom": 8, "magnetic_order_without_4f_moments": "none"}, "notes_on_the_results": {"notes": ["The plasma frequency is 4.16 eV in the ab plane and 4.30 along c, with a root mean square of 4.20. On their own k-mesh, these sums have 0.30 states per eV and atom at the Fermi level.", "The resistivity times λ is 19.4 × 10⁻¹⁶ Ω m² in the ab plane and 18.9 along c, with a harmonic mean of 19.2.", "The remaining notes are on the crystal's structure and ground state.", "The crystal lies 8 meV per atom above another structure of this formula, one from the Materials Project in space group P6_3/mmc."]}, "run_times": {"this_property": ["Our DFT code, r²SCAN single point with band energies (12 atoms, 200 k-points, bands at 40 k-points): 12 s on 4 vCPUs (AMD EPYC).", "Our DFT code, r²SCAN single point with band energies, 4 runs (12 atoms, 200 k-points): from 8 s (bands at 146 k-points) to 16 s (bands at 638 k-points) on 16 vCPUs (AMD EPYC), summing to 54 s.", "BoltzTraP2, band interpolation and Boltzmann transport, 3 runs (12 atoms): from 6 s (4 bands, 40 irreducible k-points) to 8 s (5 bands, 146 irreducible k-points) on 4 vCPUs, summing to 21 s.", "Together these used 17 vCPU-minutes."]}}